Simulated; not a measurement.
{"material": "amorphous InGaZnO₄", "defect": "Sn in place of Zn", "method": "These results are calculated by density functional theory, in the hybrid HSE06 unless a key names another functional. The film is modelled by 6 periodic cells, with no surface, which were chosen from 8 for a low energy and a wide gap. First the learned potential PET-MAD-S 1.6 quenched them from the melt at about 60 K/ps, with springs to keep hot anions from pairing. r²SCAN then aged each by keeping whichever of over 100 local disturbances lowered it, and r²SCAN+rVV10 relaxed it to zero stress. Plain r²SCAN then relaxed its atoms once more. Each site is a random Zn atom of a cell. The film only relaxes about the defect, and isn't melted or annealed with it, so an impurity that was there during growth may be bonded otherwise. Our plane-wave PAW DFT code relaxed each charge at fixed volume and spin, first in r²SCAN (500 eV) from distorted starts and from the neighbouring charges' structures, and then in HSE06 (450 eV) from the best of those, at the k-point (¼, ¼, ¼), with Γ too for the band edges. Spin–orbit coupling and zero-point motion are left out. Charged cells have Kumagai and Oba's correction, and vertical levels that of Gake et al., both in our own code, with the film's dielectric constants from perturbation theory in r²SCAN, at Γ in one to three of its cells.", "known_error": "In our tests, mostly on vacancies, H and main-group guests in oxides and nitrides, a site's thermodynamic level in HSE06 moved by 0.05 eV in VASP at the same structures (root mean square), by 0.2 in a cell four times as large, and by 0.2 with 60% more starts, which moved a mean of six sites by 0.1. Most hardly moved, and a few by 1 eV or more. Those starts moved HSE06's vertical levels by 0.4 eV, and formation energies in both HSE06 and r²SCAN by 0.2, apart from two sites in Si₃N₄. Where we compared them, HSE06's gaps of such cells lay from about 1.5 eV under measured ones (SiO₂ and AlN) to about 1 over (Nb₂O₅), so whether a level near an edge is in a real film's gap isn't settled.", "check_against_measurements": "In HSE06, eleven vertical levels in amorphous oxides were 0.9 eV from measured absorption, photoemission and detrapping energies (root mean square), which misses our bar of 0.6, though an absorption also has the attraction that these leave out. The error in a change was 1.2 eV, against 2.1 for predicting none. HSE06's thermodynamic levels in two silicate glasses failed against redox potentials in melts: under 80% of pairs were in order, and changes were worse than predicting none. A melt compensates each charge and these cells don't, and the errors follow the defect's charge, by about 1 eV for each unit.", "definitions": "A level is the Fermi level at which two relaxed charges are equal in energy, whatever barrier lies between them. A vertical level keeps the atoms of its first charge, and has no attraction between electron and hole. Each method's edges are its own highest filled and lowest empty levels of the same cell with nothing added. They can be tail states, and they and the film's own traps can lie on the miscoordinated atoms that a fast quench leaves. U is the level at which a charge gains an electron less that at which it loses one. It is given only at sites where every carrier is on or beside the defect, and the spin on the Sn changes in both steps with no bond between anions made or broken, so its mean needn't be the difference of the mean levels. A carrier counts as spread if under about half of it lies in a sphere of 15 atoms' volume. So small a cell can't hold a shallow, hydrogen-like state. A state with no unpaired electron is spin-restricted. Each method has its own state of each charge, which is the lowest that it found, except that one with a spread carrier has to be 0.7 eV lower to count, and one with a carrier trapped elsewhere 0.5 eV. Charges that weren't tried can be lower, as the film itself can trap further carriers. A bond is any contact within 0.45 Å of the covalent radii's sum that no third atom bridges at over 80°. Formation energies have the Fermi level at the method's own valence edge, and exchange atoms with grey Sn and hcp Zn. They leave out what the glass itself gained, where undoing the defect shows a gain. If the Sn held all the change, its formal valence would be the charge plus 2. An atom's spin or share is that in its Voronoi cell.", "charges_tried": ["+2", "+1", "0", "−1"], "site": "6 of 6", "place_angstrom": [1.59, 2.38, 10.54], "bonds_of_the_Zn_that_was_there_in_r2scan": "O at 1.92, O at 1.97, O at 2.09, O at 2.19, O at 2.24 Å", "the_host_cells_atoms_by_number_of_bonds_in_r2scan": {"Ga": {"4": 10, "5": 4, "6": 1}, "In": {"5": 8, "6": 7}, "O": {"3": 29, "4": 31}, "Zn": {"3": 1, "4": 10, "5": 4}}, "structure_before_relaxing_made_from_the_r2scan_host": {"lattice_angstrom": [[10.852, 0.009, 0.116], [0.005, 11.096, 0.023], [0.115, 0.02, 10.898]], "positions_angstrom": {"Ga1": [1.98, 8.16, 0.97], "Ga2": [5.51, 4.21, 3.62], "Ga3": [10.78, 1.68, 2.45], "Ga4": [3.16, 4.22, 8.77], "Ga5": [2.85, 0.72, 4.8], "Ga6": [7.01, 8.14, 6.9], "Ga7": [9.15, 3.21, 10.74], "Ga8": [-0.01, 5.17, 2.72], "Ga9": [3.76, 7.09, 9.47], "Ga10": [5.55, 5.18, 7.57], "Ga11": [4.86, 7.73, 2.02], "Ga12": [4.9, 6.99, 5.09], "Ga13": [1.64, 10.48, 9.37], "Ga14": [3.97, 1.52, 7.95], "Ga15": [0.06, 2.41, 5.04], "In16": [0.74, 5.44, 10.12], "In17": [9.33, 0.13, 10.84], "In18": [3.83, 9.48, 6.91], "In19": [6.89, 8.58, 10.39], "In20": [1.81, 6.89, 6.87], "In21": [9.7, 8.4, 8.48], "In22": [9.42, 7.43, 0.89], "In23": [0.25, 2.29, 8.01], "In24": [10.63, 9.72, 3.07], "In25": [7.03, 9.74, 2.78], "In26": [8.84, 0.07, 5.67], "In27": [7.78, 1.88, 2.81], "In28": [2.65, 11.22, 1.82], "In29": [6.36, 1.34, 10.68], "In30": [6.59, 5.05, 0.94], "O31": [7.24, 0.03, 4.24], "O32": [2.4, 2.44, 8.46], "O33": [6.36, 2.83, 1.26], "O34": [9.89, 6.07, 4.13], "O35": [5.69, 9.21, 1.35], "O36": [6.45, 10.56, 9.72], "O37": [4.61, 5.48, 9.2], "O38": [4.25, 0.77, 0.54], "O39": [7.52, 0.29, 1.38], "O40": [4.84, 8.38, 10.06], "O41": [3.23, 7.75, 5.34], "O42": [2.32, 6.85, 10.66], "O43": [8.4, 1.73, 9.76], "O44": [2.53, 4.11, 10.57], "O45": [-0.14, 0.96, 6.41], "O46": [4.26, 1.05, 6.19], "O47": [8.71, 8.5, 2.8], "O48": [10.74, 3.49, 9.83], "O49": [7.59, 7.55, 8.59], "O50": [2.96, 8.03, 8.11], "O51": [9.97, 6.67, 9.68], "O52": [7.92, 4.44, 10.33], "O53": [2.38, 10.36, 5.8], "O54": [7.41, 1.24, 6.77], "O55": [4.79, 6.08, 1.21], "O56": [9.07, 9.21, 10.45], "O57": [1.63, 5.49, 5.31], "O58": [1.62, 2.02, 1.53], "O59": [10.26, 9.62, 5.09], "O60": [10.41, 0.04, 1.59], "O61": [4.02, 0.57, 3.37], "O62": [1.85, 5.41, 2.53], "O63": [0.33, 8.14, 1.71], "O64": [2.05, 2.44, 4.96], "O65": [2.31, 9.88, 11.06], "O66": [9.35, 2.55, 1.52], "O67": [4.03, 3.65, 2.54], "O68": [5.84, 9.59, 6.77], "O69": [3.09, 8.12, 2.42], "O70": [3.36, 10.88, 8.65], "O71": [6.24, 2.58, 4.07], "O72": [5.53, 6.85, 6.8], "O73": [7.85, 7.39, 5.49], "O74": [10.42, 3.55, 6.54], "O75": [10.58, 7.14, 6.85], "O76": [5.79, 7.75, 3.66], "O77": [4.19, 3.95, 7.16], "O78": [1.3, 11.23, 3.43], "O79": [8.48, 9.68, 7.24], "O80": [10.24, 5.44, 1.14], "O81": [9.61, 1.44, 4.08], "O82": [7.25, 4.56, 7.67], "O83": [7.41, 6.98, 0.69], "O84": [0.5, 0.83, 9.68], "O85": [4.46, 5.23, 4.71], "O86": [0.61, 9.52, 8.22], "O87": [7.01, 5.08, 3.0], "O88": [1.76, 5.32, 8.25], "O89": [5.48, 2.07, 8.86], "O90": [0.21, 3.41, 3.37], "Zn91": [6.93, 10.81, 7.91], "Zn92": [4.45, 10.25, 10.31], "Zn93": [3.23, 5.01, 1.14], "Zn94": [7.74, 6.73, 3.68], "Zn95": [10.51, 5.32, 5.87], "Zn96": [7.19, 2.69, 8.01], "Zn97": [9.67, 7.8, 5.23], "Zn98": [2.2, 3.36, 3.05], "Zn99": [2.99, 4.13, 5.66], "Zn100": [5.96, 1.13, 5.34], "Zn101": [0.63, 10.22, 6.4], "Zn102": [4.82, 1.91, 2.2], "Zn103": [8.26, 5.74, 8.96], "Zn104": [2.43, 6.71, 3.83], "Sn105": [1.59, 2.38, 10.54]}}, "gap_in_hse06_ev": 2.77, "gap_in_r2scan_ev": 1.54, "levels": [{"charges": "+2/+1", "above_valence_edge_in_hse06_ev": null, "below_conduction_edge_in_hse06_ev": null, "notes_on_hse06": ["Here there is no value, as a carrier is spread over the cell at charge +1."]}, {"charges": "+1/0", "above_valence_edge_in_hse06_ev": null, "below_conduction_edge_in_hse06_ev": null, "notes_on_hse06": ["Here there is no value, as a carrier is spread over the cell at charge +1."]}, {"charges": "0/−1", "above_valence_edge_in_hse06_ev": null, "below_conduction_edge_in_hse06_ev": null, "notes_on_hse06": ["Here there is no value, as a carrier is spread over the cell at charge −1."]}, {"charges": "+2/0", "above_valence_edge_in_hse06_ev": 2.66, "below_conduction_edge_in_hse06_ev": 0.11, "above_valence_edge_in_r2scan_ev": 1.77}], "vertical_levels": [{"from_charge": "0", "to_charge": "+1", "above_valence_edge_in_hse06_ev": 0.97, "below_conduction_edge_in_hse06_ev": 1.8}], "states_in_hse06": [{"charge": "+2", "unpaired_electrons": 0, "lowest_of_the_charges_tried_at_fermi_levels": "below 2.66 eV", "formation_energy_in_r2scan_ev": -2.81, "correction_included_in_hse06_ev": 0.63, "bonds_of_the_added_Sn": "O at 1.97, O at 2.03, O at 2.05, O at 2.07, O at 2.08 Å", "other_minima": [{"uncorrected_energy_over_this_in_hse06_ev": 0.1, "unpaired_electrons": 0}], "unpaired_electrons_tried_in_either_method": [0], "starts": {"HSE06": 2, "r²SCAN": 7}, "largest_force_ev_per_angstrom": 0.032, "relaxed_positions_of_atoms_that_moved_over_0.15_angstrom": {"Ga1": [1.85, 8.08, 0.93], "Ga3": [10.62, 1.85, 2.58], "Ga4": [3.32, 4.2, 8.78], "Ga7": [9.44, 3.86, 11.29], "Ga8": [-0.08, 5.2, 2.85], "Ga10": [5.56, 5.33, 7.51], "Ga11": [4.82, 7.8, 1.81], "Ga13": [1.74, 10.34, 9.36], "Ga14": [4.1, 1.39, 7.95], "Ga15": [0.09, 2.38, 5.3], "In17": [9.43, 0.06, 10.96], "In19": [6.93, 8.6, 10.16], "In23": [-0.49, 2.15, 8.33], "In24": [10.86, 9.81, 3.11], "In27": [7.5, 1.87, 2.71], "In28": [3.29, 10.46, 2.13], "In29": [6.72, 1.47, 10.47], "In30": [6.45, 5.1, 0.83], "O31": [7.31, 0.11, 4.08], "O32": [2.75, 2.39, 8.73], "O33": [6.15, 2.75, 1.13], "O35": [5.22, 9.63, 1.57], "O38": [3.61, 0.94, 0.48], "O40": [4.86, 8.29, 10.38], "O43": [8.7, 1.44, 9.58], "O45": [-0.24, 0.94, 6.65], "O47": [8.58, 8.46, 2.68], "O48": [10.78, 3.49, 10.05], "O54": [7.41, 1.22, 6.62], "O58": [1.34, 2.35, 1.62], "O60": [10.37, 0.16, 1.76], "O61": [4.28, 0.69, 3.46], "O62": [1.73, 5.53, 2.56], "O65": [2.38, 9.71, 11.0], "O66": [9.15, 2.63, 1.71], "O71": [6.32, 2.75, 4.14], "O72": [5.54, 6.95, 6.69], "O73": [7.81, 7.58, 5.35], "O74": [10.33, 3.53, 6.76], "O76": [5.73, 7.83, 3.49], "O78": [1.74, 10.94, 3.35], "O80": [10.11, 5.37, 1.22], "O81": [9.91, 1.32, 4.25], "O83": [7.27, 7.08, 0.6], "O84": [0.76, 0.81, 9.81], "O87": [6.92, 5.14, 2.86], "O88": [1.91, 5.29, 8.27], "O89": [5.67, 2.0, 8.75], "O90": [0.1, 3.51, 3.6], "Zn93": [3.11, 5.04, 1.26], "Zn96": [7.02, 2.81, 7.51], "Zn98": [2.08, 3.4, 3.18], "Zn100": [5.9, 1.11, 5.15], "Zn102": [4.51, 1.99, 1.95], "Sn105": [2.12, 2.08, 10.69]}}, {"charge": "+1", "unpaired_electrons": 1, "carriers": "some spread over the cell", "bonds_of_the_added_Sn": "O at 1.97, O at 2.04, O at 2.06, O at 2.08, O at 2.09 Å", "atoms_with_most_spin": [{"atom": "In23", "spin": 0.03, "from_the_added_atom_angstrom": 3.5, "bonds": "O at 2.09, O at 2.13, O at 2.14, O at 2.17, O at 2.37 Å"}], "other_minima": [{"uncorrected_energy_over_this_in_hse06_ev": 0.13, "unpaired_electrons": 1}], "unpaired_electrons_tried_in_either_method": [1], "starts": {"HSE06": 3, "r²SCAN": 15}, "largest_force_ev_per_angstrom": 0.025, "relaxed_positions_of_atoms_that_moved_over_0.15_angstrom": {"Ga1": [1.85, 8.07, 0.93], "Ga3": [10.62, 1.84, 2.57], "Ga4": [3.32, 4.2, 8.78], "Ga7": [9.45, 3.85, 11.28], "Ga10": [5.56, 5.33, 7.5], "Ga11": [4.81, 7.8, 1.8], "Ga13": [1.74, 10.34, 9.36], "Ga14": [4.09, 1.4, 7.96], "Ga15": [0.07, 2.38, 5.29], "In17": [9.43, 0.06, 10.95], "In19": [6.94, 8.6, 10.16], "In23": [-0.5, 2.15, 8.32], "In24": [10.85, 9.79, 3.1], "In27": [7.51, 1.87, 2.71], "In28": [3.28, 10.47, 2.13], "In29": [6.72, 1.48, 10.47], "In30": [6.45, 5.09, 0.83], "O31": [7.3, 0.1, 4.08], "O32": [2.73, 2.39, 8.71], "O33": [6.15, 2.76, 1.14], "O35": [5.2, 9.64, 1.58], "O38": [3.6, 0.95, 0.48], "O40": [4.86, 8.29, 10.39], "O43": [8.69, 1.44, 9.57], "O44": [2.66, 4.03, 10.62], "O45": [-0.25, 0.94, 6.64], "O47": [8.58, 8.46, 2.69], "O48": [10.81, 3.47, 10.06], "O53": [2.4, 10.45, 5.92], "O54": [7.4, 1.21, 6.62], "O58": [1.34, 2.35, 1.63], "O60": [10.37, 0.15, 1.75], "O61": [4.27, 0.7, 3.46], "O62": [1.72, 5.52, 2.56], "O65": [2.37, 9.71, 11.0], "O66": [9.15, 2.62, 1.71], "O71": [6.33, 2.75, 4.16], "O72": [5.54, 6.96, 6.69], "O73": [7.81, 7.56, 5.35], "O74": [10.32, 3.53, 6.75], "O76": [5.72, 7.82, 3.49], "O78": [1.72, 10.94, 3.35], "O80": [10.11, 5.36, 1.22], "O81": [9.88, 1.32, 4.24], "O83": [7.26, 7.07, 0.61], "O84": [0.74, 0.79, 9.81], "O87": [6.92, 5.14, 2.86], "O88": [1.91, 5.29, 8.26], "O89": [5.65, 2.02, 8.75], "O90": [0.09, 3.51, 3.6], "Zn93": [3.12, 5.04, 1.26], "Zn96": [7.02, 2.8, 7.52], "Zn98": [2.07, 3.4, 3.19], "Zn100": [5.89, 1.1, 5.14], "Zn102": [4.5, 1.99, 1.95], "Sn105": [2.09, 2.08, 10.68]}}, {"charge": "0", "unpaired_electrons": 0, "carriers": "on or beside the defect", "lowest_of_the_charges_tried_at_fermi_levels": "above 2.66 eV", "formation_energy_in_r2scan_ev": 0.74, "bonds_of_the_added_Sn": "O at 1.99, O at 2.07, O at 2.23, Ga at 3.06 Å", "other_minima": [{"uncorrected_energy_over_this_in_hse06_ev": 1.27, "unpaired_electrons": 2, "carriers": "some away from the defect"}], "unpaired_electrons_tried_in_either_method": [0, 2], "starts": {"HSE06": 2, "r²SCAN": 32}, "largest_force_ev_per_angstrom": 0.031, "relaxed_positions_of_atoms_that_moved_over_0.15_angstrom": {"Ga3": [10.66, 1.99, 2.38], "Ga4": [3.32, 4.18, 8.82], "Ga9": [3.78, 6.99, 9.61], "Ga11": [4.99, 7.69, 1.84], "Ga12": [4.98, 7.13, 5.03], "In24": [10.97, 9.93, 3.0], "In28": [3.62, 10.34, 2.18], "O32": [2.36, 2.56, 7.99], "O35": [5.52, 9.46, 1.53], "O36": [6.27, 10.51, 9.69], "O38": [4.16, 0.78, 0.7], "O40": [4.83, 8.23, 10.38], "O42": [2.35, 6.62, 10.79], "O44": [2.97, 3.76, 10.6], "O46": [4.23, 1.2, 6.13], "O50": [3.1, 7.9, 8.18], "O57": [1.69, 5.26, 5.59], "O58": [1.53, 2.36, 1.73], "O59": [10.33, 9.71, 4.96], "O60": [10.44, 0.27, 1.62], "O61": [4.43, 0.54, 3.59], "O63": [0.31, 8.31, 1.61], "O64": [1.93, 2.27, 4.91], "O65": [2.37, 9.7, 10.84], "O66": [9.19, 2.76, 1.55], "O67": [4.01, 3.66, 2.7], "O69": [3.21, 8.25, 2.23], "O71": [6.34, 2.69, 4.11], "O73": [7.91, 7.57, 5.42], "O78": [1.92, 10.9, 3.23], "O80": [10.28, 5.58, 1.19], "O83": [7.28, 7.1, 0.75], "O84": [0.14, 0.54, 9.42], "O85": [4.5, 5.42, 4.63], "O86": [0.72, 9.31, 8.09], "O88": [1.88, 5.32, 8.47], "O90": [0.08, 3.56, 3.51], "Zn92": [4.31, 10.12, 10.14], "Zn96": [6.99, 2.72, 7.9], "Zn97": [9.77, 7.88, 5.16], "Zn98": [2.16, 3.42, 3.26], "Zn99": [2.67, 3.66, 6.15], "Zn104": [2.66, 6.21, 4.16], "Sn105": [2.4, 1.79, 10.88]}}, {"charge": "−1", "unpaired_electrons": 1, "carriers": "some spread over the cell", "bonds_of_the_added_Sn": "O at 2.00, O at 2.08, O at 2.23, Ga at 3.06 Å", "atoms_with_most_spin": [{"atom": "Sn105", "spin": 0.03}], "other_minima": [{"uncorrected_energy_over_this_in_hse06_ev": 0.05, "unpaired_electrons": 1}], "unpaired_electrons_tried_in_either_method": [1], "starts": {"HSE06": 3, "r²SCAN": 17}, "largest_force_ev_per_angstrom": 0.013, "relaxed_positions_of_atoms_that_moved_over_0.15_angstrom": {"Ga3": [10.66, 1.99, 2.38], "Ga4": [3.32, 4.18, 8.82], "Ga9": [3.79, 6.98, 9.61], "Ga11": [4.99, 7.7, 1.82], "Ga12": [4.97, 7.14, 5.03], "In24": [10.95, 9.94, 3.0], "In28": [3.61, 10.35, 2.2], "O32": [2.37, 2.56, 7.99], "O35": [5.51, 9.48, 1.54], "O36": [6.26, 10.51, 9.69], "O38": [4.15, 0.79, 0.71], "O40": [4.83, 8.22, 10.41], "O42": [2.35, 6.62, 10.79], "O44": [2.97, 3.76, 10.6], "O46": [4.24, 1.2, 6.14], "O50": [3.13, 7.9, 8.18], "O57": [1.69, 5.28, 5.59], "O58": [1.52, 2.38, 1.73], "O59": [10.33, 9.71, 4.96], "O60": [10.44, 0.28, 1.6], "O61": [4.43, 0.55, 3.6], "O63": [0.32, 8.3, 1.61], "O64": [1.93, 2.29, 4.91], "O65": [2.37, 9.7, 10.84], "O66": [9.18, 2.76, 1.55], "O67": [4.0, 3.66, 2.71], "O69": [3.21, 8.25, 2.23], "O71": [6.33, 2.7, 4.13], "O73": [7.92, 7.56, 5.42], "O78": [1.91, 10.91, 3.23], "O83": [7.26, 7.12, 0.78], "O84": [0.13, 0.53, 9.39], "O85": [4.48, 5.43, 4.62], "O86": [0.75, 9.29, 8.08], "O88": [1.89, 5.32, 8.47], "O90": [0.07, 3.56, 3.51], "Zn92": [4.3, 10.11, 10.16], "Zn97": [9.78, 7.88, 5.15], "Zn98": [2.15, 3.43, 3.26], "Zn99": [2.66, 3.68, 6.15], "Zn104": [2.65, 6.24, 4.15], "Sn105": [2.39, 1.79, 10.88]}}]}